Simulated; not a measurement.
{"formula": "GaNbO4", "space_group": "C2/m", "property": "surface energy and band edges", "of": {"face": "(0 1 0)", "termination": "GaNbO4, with GaNbO4 at 1.90 Å beneath it as cut"}, "method": {"name": "r²SCAN on a slab, with HSE06 for the band edges that are marked so", "program": "dft", "known_error": "In our tests on ten faces, ionisation energies were on average 0.4 eV off in HSE06 and 0.8 in r²SCAN, and up to 1.1 and 1.7 too low (MgO), and seven faces' affinities 0.3 and 0.4 eV off on average, and up to 0.9 and 1.2; the surface energy is untested."}, "notes": ["The band edges are the crystal's own, and leave out the face's states in the gap.", "The cut breaks 5.1 Ga–O (1.97 Å) and 5.1 Nb–O (1.97 Å) bonds per nm², for the two new faces together.", "The slab is bare and stoichiometric. A learned potential (PET-OMat) chose its cut and starting positions, from which r²SCAN relaxed it, with its middle held. A reconstruction may have been missed.", "The remaining notes are on the crystal's structure and ground state.", "In a wide-gap oxide of Ti, V, Nb, Ta, Mo or W, the gap in r²SCAN is typically 0 to 15% below the measured edge of absorption, by our tests."], "caution": "Some of these results are doubtful; see the notes after them.", "structure": {"cell": {"a": 12.491, "b": 3.795, "c": 6.622, "beta": 107.9}, "sites": [["Ga", "4i", 0.1976, 0, 0.316], ["Nb", "4i", 0.1035, 0, 0.7323], ["O", "4i", 0.0543, 0, 0.3649], ["O", "4i", 0.1379, 0, 0.0162], ["O", "4i", 0.259, 0, 0.6454], ["O", "4i", 0.3621, 0, 0.2979]], "relaxed_in": "r²SCAN", "starting_structure": "a measured one from the Crystallography Open Database", "slab": {"atoms": 108, "thickness_A": 17.1, "surface_cell": {"a": 6.62, "b": 12.21, "gamma": 103.2}}}, "values": {"surface_energy_J_per_m2": 0.97, "ionisation_energy_eV": 7.46, "electron_affinity_eV": 3.41, "ionisation_energy_hse06_eV": 8.2, "electron_affinity_hse06_eV": 3.08, "gap_at_face_eV": 3.43, "filled_surface_states_above_valence_top_eV": 0.44, "empty_surface_states_below_conduction_bottom_eV": 0.18, "tensile_surface_stress_averaged_over_directions_N_per_m": 1.5, "outer_atoms_move_out_from_slab_middle_A": {"Ga": -0.1, "Nb": -0.07, "O": {"least": -0.12, "greatest": 0.39}}}, "ground_state": {"method": "r²SCAN", "program": "dft", "energy_above_hull_meV_per_atom": 0, "magnetic_order": "none"}, "notes_on_the_results": {"notes": ["The surface stress isn't converged with thickness: a thinner slab gives 1.2 N/m.", "The remaining notes are on the crystal's structure and ground state.", "The crystal's relaxation began in space group C2 with 12 atoms in the primitive cell, and ended within 0.03 Å of the higher symmetry of space group C2/m."]}, "run_times": {"this_property": ["The learned potential PET-OMat, screening and relaxations of candidate slabs, 3 runs (at most 128 atoms): from 54 s (1 face) to 4.8 min (14 faces) on 16 vCPUs, summing to 6.7 min.", "r²SCAN relaxation in a fixed cell, 6 runs (cell with vacuum): from 21 s (24 atoms, 15 k-points, 3 steps) to 5.1 min (108 atoms, 6 k-points, 8 steps) on 16 vCPUs, summing to 11 min.", "r²SCAN single point, 5 runs (cell with vacuum): from 9 s (36 atoms, 36 k-points) to 68 s (108 atoms, 8 k-points) on 16 vCPUs (AMD EPYC), summing to 2.3 min.", "r²SCAN single point, 7 runs: from 17 s (24 atoms, 8 k-points, cell with vacuum) to 59 s (24 atoms, 24 k-points, cell with vacuum) on 4 vCPUs, summing to 3.4 min.", "r²SCAN single point with band energies, 3 runs (cell with vacuum): from 21 s (36 atoms, 36 k-points, bands at 32 k-points) to 2.9 min (108 atoms, 8 k-points, bands at 17 k-points) on 16 vCPUs (AMD EPYC), summing to 3.8 min.", "r²SCAN single point with band energies, 2 runs (12 atoms, bands at 1 k-point): 4 s (36 k-points) and 7 s (72 k-points) on 4 vCPUs (Intel Xeon).", "HSE06 single point with band energies (12 atoms, 36 k-points, bands at 6 k-points): 72 s on 16 vCPUs (Intel Xeon).", "HSE06 single point, 3 runs (cell with vacuum): from 84 s (24 atoms, 8 k-points) to 21 min (72 atoms, 2 k-points) on 16 vCPUs, summing to 24 min.", "Together these used 13 vCPU-hours.", "These runs were for 3 cuts of its faces together."]}}